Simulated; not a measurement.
{"step": "Rh(acac)(CO)2* → Rh(CH3C(O)CHC(CH2)O)(CO)2* + H*", "covered_by": "C2H5*, 8 in the cell, or 5.1 a nm²", "abbreviations": {"acac": "acetylacetonate, C5H7O2"}, "face": "Rh(111)", "about": "Part of a network of reactions for the thermal atomic layer deposition of Rh on itself. The slab was cut from the crystal at rev-vdW-DF2's lattice (a = 3.811 Å), and is 6.6 Å thick, with its lowest 50% of atoms held. In rev-vdW-DF2's tests of this slab with Cl, CO and an adatom, a finer k-mesh than the energies' moved an energy of adsorption by up to 0.01 eV (0.6%), a wider cell (where the site was the same) by 0.04 eV (2.1%), and more held layers by 0.06 eV (3.0%), where the percentages are of those energies' mean size. The clean slab has no moment in rev-vdW-DF2, but r²SCAN+rVV10 has a magnetic state that is 3 meV an atom lower, which isn't used.", "method": "Plane-wave PAW DFT in our DFT code. rev-vdW-DF2 made the structures and vibrations, from starts that learned potentials proposed, and r²SCAN+rVV10, optB88-vdW and RPBE are single points on those structures. optB88-vdW is close kin to rev-vdW-DF2, so their agreement shows little. RPBE has no dispersion, so it binds large fragments too weakly, to the slab and to each other. A star marks what is adsorbed. Energies are electronic, with no zero-point energy unless they say so. PET-MAD ran with D3 dispersion. The slab is Rh100, with its lowest 50 atoms held, in a cell of 1.57 nm² by 27.5 Å, with a dipole correction. Its k-mesh is 2×2 shifted for structures and 3×3 for energies, which are extrapolated from a Gaussian smearing of 0.2 eV. Each energy had a search for lower electronic states. rev-vdW-DF2's also tested for a magnet, and the other methods have spin only where it found one. In a bond or a structure the slab's atoms are marked (s) and the layer's (l), and z is from the slab's highest atom under the layer alone. Atoms count as bonded within 1.22 times the sum of their covalent radii plus 0.1 Å, and hollows of different stacking aren't told apart. Wavenumbers are with the slab held still, so by the reduced mass the stretch of a bond to one of its atoms is too low, by up to about half where that atom is much the lighter. The layer is held still too, so the stretch of a heavy atom's bond to one of its light atoms can be several times too low. The layer's copies are spectators, and whatever the equation names is added to them. Every structure has that same count, which stay whole on the slab but are arranged anew, and its energy is taken against the layer alone, as its own search arranged it, which needn't be the lowest way. What is added can squeeze the spectators into the rest of a small cell, which can cost more than on a wide face at this coverage. Only a metal atom that is added, bare or in a complex, may bond to spectators, and not if one of its ligands is their like. Any other bond to one counts as another species, and so as another step. Whether such a layer would form, or last at a process's temperature, isn't tested here. Each reactant and product is at its lowest found, in a cell of its own with the whole layer. But Rh(acac)(CO)2* was sought by landing the free molecule, so a lower form may lie behind a barrier. A path may pass through such a form, and the values still count from the given one.", "the_layer_alone_in_rev-vdW-DF2": {"copies_by_their_bonds": {"C to 1 Rh": 6, "C to 2 Rh; H to 1 Rh": 2}}, "search": "The learned potential PET-MAD began 18 scans and 40 guesses with the bonds half made, tried tops in 112 further arrangements of the spectators, and refined the lowest. DFT tried 3 of its lowest paths, and a lower one may exist. Moves between sites, of the spectators too, are taken to be faster than the step.", "known_errors": ["Against 15 barriers of small molecules on Ru, Rh, Ir and NiAl, derived from measurements (three are those of functionals that match molecular beams, one of them RPBE), the mean absolute error was 0.41 eV (46% of the mean size) in rev-vdW-DF2, 0.50 (55%) in r²SCAN+rVV10, 0.35 (39%) in optB88-vdW and 0.16 (18%) in RPBE. On average rev-vdW-DF2 put the 7 from the gas 0.56 eV (77%) too low, the 5 splittings on the surface 0.29 eV (31%) too low and the 3 recombinations 0.28 eV (22%) too high. In rev-vdW-DF2, 29 differences between them of over 0.2 eV (0.87 on average) were 58% off, and 86% had the right sign. So rev-vdW-DF2 missed our pass mark (0.2 eV and 25%, with differences under 50% off and 85% right in sign). RPBE met it. Trends between faces are barely tested. No measured case had a halogen, a precursor or a large ligand, or was on Mo or a silicide.", "In all 26 whole reactions that were checked against tabulated enthalpies (of metal halides, carbonyls and RuO₄), all four methods put the way from the gaseous precursor to the film too far uphill, by a mean 1.6 to 1.9 eV a molecule (47% to 57% of the mean size). Their spread doesn't show this error, and how it's shared among the steps is unknown.", "That check is of clean faces. Among spectators only two values were checked, water's binding among O on Ru and CO's barrier to burning among O on Rh (with 0.44 of a layer, against the measured 0.5), and the mean absolute error was 0.18 eV (20% of the mean size) in rev-vdW-DF2, 0.33 (37%) in r²SCAN+rVV10, 0.18 (21%) in optB88-vdW and 0.27 (30%) in RPBE. These are too few for a pass.", "A lower arrangement may exist. A fragment that is no step's reactant has seldom had such a start.", "Of 161 random states and tops on covered faces, a search twice as long from another seed found one lower by over 0.1 eV for 29 (18%), by 1.12 eV at most, and only a higher one for 25. It found one for 1 of the 2 that had none.", "In 14 random cases with no spin in the narrower cells, VASP's r²SCAN+rVV10 gave the saddles' heights over their two ends within 0.008 eV of this program's on average (1.0% of their mean size), and 0.04 eV at worst."], "outcome": "The top is a saddle that was converged on DFT's forces, with a negative curvature along its mode. DFT relaxations from its two sides gave the structures before and after it. Those could stop at 0.05 eV/Å, so either may be a shelf and no true minimum.", "top_above_the_reactants_eV": {"covered": {"rev-vdW-DF2": 2.23, "r²SCAN+rVV10": 2.09, "optB88-vdW": 2.45, "RPBE": 3.07, "range": "0.98 eV, 40% of their mean size (0.36 eV without RPBE)"}, "clean": {"rev-vdW-DF2": 0.35, "r²SCAN+rVV10": 0.33, "optB88-vdW": 0.43, "RPBE": 0.42}}, "top_above_the_free_molecule_eV": {"covered": {"rev-vdW-DF2": 0.58, "r²SCAN+rVV10": -0.14, "optB88-vdW": 0.79, "RPBE": 4.53, "range": "4.67 eV, 309% of their mean size (0.93 eV without RPBE)", "signs": "differ"}, "clean": {"rev-vdW-DF2": -2.92, "r²SCAN+rVV10": -3.62, "optB88-vdW": -2.84, "RPBE": -0.25}}, "rise_of_the_top_from_the_clean_face_eV": {"rev-vdW-DF2": 3.5, "r²SCAN+rVV10": 3.48, "optB88-vdW": 3.63, "RPBE": 4.78, "range": "1.30 eV, 34% of their mean size (0.15 eV without RPBE)", "signs": "agree"}, "entrance": "PET-MAD pressed the molecule through the layer onto the slab and lifted it off in several ways, and DFT relaxed only the highest point of the lowest one or two, with the height of its centre held and springs that keep its bonds from stretching far, which can raise it. A point whose layer then moved by over 0.8 Å is passed over, so the easiest way in may be lower. It lay 5.5 Å from the slab, and at 0.15 eV against the free molecule in rev-vdW-DF2. It was still 1.2 Å above the layer there, so that energy probably comes from bending the molecule or rearranging the layer, which weren't told apart. It may be a real cost of getting ready to bind, or may be the search's. The layer moved by up to 0.6 Å in that relaxation, so a point further in may lie higher.", "rates": {"about": "By transition-state theory, at kT/h over the highest in free energy of the top and the two sides, with no tunnelling, diffusion or count of equivalent paths. Where two fragments meet, a constant is per site, and is to be multiplied by both coverages. The adsorbate's atoms vibrate harmonically on a rigid slab, with imaginary modes and those under 50 cm⁻¹ raised to that, which understates the entropy of what is loosely bound. They leave out the layer's own vibrations and the entropy of its arrangements. The products apart have no energy here, so no rise to them is counted.", "°C": [200, 300, 400], "forward": {"rev-vdW-DF2_zero_point_change_to_the_top_eV": -0.16, "rev-vdW-DF2_prefactor_over_the_top_at_300_°C_per_s": "1.2e+12", "log10_rate_constant_per_s": {"rev-vdW-DF2": [-10.0, -6.1, -3.4], "r²SCAN+rVV10": [-8.5, -4.9, -2.3], "optB88-vdW": [-12.3, -8.0, -5.0], "RPBE": [-18.9, -13.5, -9.6], "range": [10.4, 8.6, 7.3], "range_without_RPBE": [3.8, 3.1, 2.7]}}, "from_the_gas": {"about": "Of an ideal gas that is trapped at every collision, and then either leaves or takes this step, on 15 sites a nm². It assumes a free way to where the path begins, which may be a ready hole in the layer, so the real chance may be orders of magnitude lower.", "collisions_per_site_and_s_at_10_Pa": [5000.0, 4600.0, 4200.0], "log10_chance_per_collision_if_the_way_in_is_free": {"rev-vdW-DF2": [-12.6, -11.7, -11.0], "r²SCAN+rVV10": [-4.9, -5.3, -5.6], "optB88-vdW": [-14.8, -13.5, -12.5], "RPBE": [-54.7, -46.4, -40.5], "range": [49.8, 41.1, 34.9], "range_without_RPBE": [9.9, 8.2, 6.9]}}}, "in_rev-vdW-DF2": {"apart": {"Rh(acac)(CO)2*": "Rh to 3 Rh; C to 1 Rh (×2)"}, "along_the_path": {"before": {"eV_against_the_top_on_the_structures_mesh": -0.93, "parting_C2–H4_Å": 1.1, "bonded": "Rh to 3 Rh; C to 1 Rh (×2)"}, "top": {"eV_against_the_top_on_the_structures_mesh": 0.0, "parting_C2–H4_Å": 1.53, "bonded": "Rh to 3 Rh; C to 1 Rh (×3); H to 1 Rh; O to 1 Rh"}, "after": {"eV_against_the_top_on_the_structures_mesh": -0.68, "parting_C2–H4_Å": 2.44, "bonded": "Rh to 3 Rh; C to 1 Rh (×3); H to 3 Rh; O to 1 Rh"}}, "at_the_top": {"bonds_to_the_slab_Å": {"Rh1–Rh(s)": [2.58, 2.68, 2.94], "C2–Rh(s)": [2.29], "H4–Rh(s)": [1.6], "O7–Rh(s)": [2.1], "C16–Rh(s)": [1.94], "C18–Rh(s)": [2.0]}, "own_bonds_Å": {"C2–C6": 1.48, "Rh1–O7": 2.27, "C6–O7": 1.3, "C6–C8": 1.41, "C8–C10": 1.41, "C10–C11": 1.51, "Rh1–O15": 2.09, "C10–O15": 1.28, "Rh1–C16": 2.0, "C16–O17": 1.19, "Rh1–C18": 1.97, "C18–O19": 1.19}, "bader_charge_e": -0.71, "bader_charges_e": {"Rh1": 0.58, "C2": -0.12, "C6": 0.7, "O7": -1.08, "C8": -0.04, "C10": 0.76, "C11": 0.02, "O15": -1.1, "C16": 0.82, "O17": -1.12, "C18": 0.79, "O19": -1.11}, "work_function_eV": {"the_layer_alone": 4.28, "with_it": 4.13}, "wavenumbers_cm-1": "893i 43 66 90 94 117 137 149 150 160 168 191 222 229 240 259 266 292 380 389 398 416 429 441 471 472 531 544 587 638 698 730 773 927 935 1006 1008 1033 1145 1178 1233 1344 1351 1383 1416 1420 1467 1497 1721 1744 1993 2940 2949 2988 3006 3045 3099", "to_the_nearest_spectators_Å": ["H4–H(l) 2.04", "H3–H(l) 2.26", "H5–H(l) 2.30"], "structure_Å": "Rh1 0.00 0.00 2.08; C2 -3.65 2.82 2.24; H3 -4.44 2.07 2.09; H4 -3.92 4.06 1.39; H5 -4.00 3.49 3.04; C6 -2.40 2.15 2.66; O7 -1.92 1.20 1.91; C8 -1.78 2.48 3.88; H9 -2.26 3.26 4.47; C10 -0.61 1.92 4.42; C11 -0.11 2.43 5.75; H12 -0.78 3.18 6.20; H13 0.02 1.59 6.44; H14 0.89 2.89 5.61; O15 0.12 1.00 3.91; C16 -0.76 -1.83 1.83; O17 -0.85 -2.67 2.66; C18 1.80 -0.79 2.04; O19 2.61 -0.96 2.90; Rh(s) -0.94 -1.34 -0.04; Rh(s) 1.78 -1.20 0.08; Rh(s) 0.42 1.09 -0.22; Rh(s) -3.60 3.32 0.01; Rh(s) -2.26 1.05 -0.16; H(l) -2.67 5.23 2.51; H(l) -6.44 3.11 2.20; H(l) -5.72 5.01 2.89"}}, "notes": ["In RPBE the reactant lies above the free molecule at this structure, so barriers and rates from that state mean little there."], "run_times": ["a search for a fragment's layers with the learned potential PET-MAD (212 atoms): 8,177 s on 16 vCPUs (AMD EPYC).", "anneals by molecular dynamics, and relaxations with a learned potential, and not DFT (156 atoms): 129 s on one shared H100.", "relaxations with a learned potential, and not DFT (156 atoms): 2 s on one shared H100.", "rev-vdW-DF2 relaxation of a slab in our DFT code, 4 runs (156 atoms): 274 to 561 s each on 16 vCPUs (AMD EPYC).", "rev-vdW-DF2 single point on a slab in our DFT code, with a search for lower electronic states, 2 runs (156 atoms): 95 to 1,201 s each on 16 vCPUs (AMD EPYC).", "a search for a fragment's poses with the learned potential PET-MAD (119 atoms): 940 s on 16 vCPUs (AMD EPYC).", "a search for a step's saddles with the learned potential PET-MAD, 2 runs (119 to 175 atoms): 1,053 to 3,358 s each on 16 vCPUs (AMD EPYC, Intel Xeon).", "a search for a fragment's poses among spectators with the learned potential PET-MAD (175 atoms): 5,841 s on 16 vCPUs (Intel Xeon).", "rev-vdW-DF2 search for a saddle and its ends in our DFT code, with the learned potential PET-MAD choosing the steps (175 atoms): 3,684 s on 16 vCPUs (Intel Xeon).", "a run of our DFT code that needed more memory, 2 runs (156 to 175 atoms): 424 to 1,095 s each on 16 vCPUs (AMD EPYC).", "rev-vdW-DF2 single point on a slab in our DFT code, with a search for lower electronic states, 2 runs (156 to 175 atoms): 544 to 807 s each on 32 vCPUs (AMD EPYC, Intel Xeon).", "r²SCAN+rVV10 single point on a slab in our DFT code, with a search for lower electronic states, 2 runs (156 to 175 atoms): 503 to 949 s each on 16 vCPUs (AMD EPYC, Intel Xeon).", "optB88-vdW single point on a slab in our DFT code, with a search for lower electronic states, 2 runs (156 to 175 atoms): 146 to 227 s each on 16 vCPUs (AMD EPYC, Intel Xeon).", "RPBE single point on a slab in our DFT code, with a search for lower electronic states, 2 runs (156 to 175 atoms): 116 to 325 s each on 16 vCPUs (AMD EPYC, Intel Xeon).", "rev-vdW-DF2 force constants of an adsorbate by finite differences in our DFT code, 4 runs (175 atoms): 1,349 to 2,050 s each on 16 vCPUs (AMD EPYC, Intel Xeon)."]}